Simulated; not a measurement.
{"formula": "LaCu2Si", "space_group": "R-3m", "property": "relaxed structure and formation energy", "method": {"name": "r²SCAN", "program": "dft", "known_error": "On alloys and other crystals with few anions or none in our tests, it missed measured formation enthalpies by 0.05 eV per atom and volumes by 1.5% on average. Its competing phases and elements may have used any of our builds. Put on one zero, their energies agreed within 0.13 meV per atom in nine of ten, but about one magnetic run in fifty ended in another state."}, "notes": ["A learned potential took the relaxation's first steps, and DFT finished it. No distortion of lower symmetry was looked for, except any that an order of spins or orbitals brings, so the crystal may be unstable against one.", "The hull is built from a list of measured and predicted phases of these elements, in the same method. Most of those were relaxed by a learned potential and then loosely by DFT, which in a few left the potential's cell as it was.", "In our tests the cohesive energies of 22 transition metals missed by 0.4 eV per atom on average, and a compound carries its elements' errors in proportion.", "The states at the Fermi level are averaged over about 0.1 eV.", "The formation energy is relative to double hcp La, fcc Cu and diamond Si.", "Our list of phases has no other structure of this formula, so none was compared."], "values": {"formation_energy_eV_per_atom": -0.424, "energy_above_hull_meV_per_atom": 82, "cohesive_energy_eV_per_atom": 4.52, "band_gap_eV": 0.0, "states_at_fermi_level_per_eV_per_atom": 0.63, "unenhanced_sommerfeld_coefficient_mJ_per_K2_per_mol_of_atoms": 1.48, "density_g_per_cm3": 6.59, "volume_Å3_per_atom": 18.53, "magnetic_order": "none", "dimensions_of_bonding": 3, "is_polar": false, "nearest_neighbours_Å": {"Cu–Si": 2.41, "La–Cu": 3.05}, "neighbours": {"La": "8 Cu (2 at 3.05 and 6 at 3.14 Å) and 6 Si at 3.48 Å", "Cu": "3 Si at 2.41 Å, 3 Cu at 2.56 Å and 4 La (1 at 3.05 and 3 at 3.14 Å)", "Si": "6 Cu at 2.41 Å and 6 La at 3.48 Å [icosahedron]"}, "lowest_mixture_of_other_formulas": [{"formula": "LaCuSi", "space_group": "P6_3/mmc", "share_of_atoms": 0.519, "formation_energy_eV_per_atom": -0.669, "structure_is_from": "the Materials Project"}, {"formula": "LaCu13", "space_group": "Fm-3c", "share_of_atoms": 0.269, "formation_energy_eV_per_atom": -0.077, "structure_is_from": "the Materials Project"}, {"formula": "La3Cu4Si4", "space_group": "Immm", "share_of_atoms": 0.211, "formation_energy_eV_per_atom": -0.652, "structure_is_from": "Alexandria"}], "energy_above_that_mixture_meV_per_atom": 82}, "structure": {"cell": {"a": 4.09, "c": 15.349}, "sites": [["La", "3a", 0, 0, 0], ["Cu", "6c", 0, 0, 0.1985], ["Si", "3b", 0, 0, 0.5]], "relaxed_in": "r²SCAN", "before_relaxation": {"source": "a calculated one from the Alexandria database", "space_group": "R-3m", "cell": {"a": 4.122, "c": 15.304}, "sites": [["La", "3a", 0, 0, 0], ["Cu", "6c", 0, 0, 0.1998], ["Si", "3b", 0, 0, 0.5]]}}, "notes_on_the_results": {"notes": ["No lower state came from starting with parallel or opposed spins."]}, "run_times": {"relaxation_and_ground_state": ["The learned potential PET-MAD, first guess at the structure, which DFT may not use (4 atoms): 21 s on 4 vCPUs (AMD EPYC).", "r²SCAN single point, 8 runs: from 8 s (4 atoms, 500 k-points, light settings) to 88 s (8 atoms, 250 k-points, spin-polarised, light settings) on 4 vCPUs (Intel Xeon), summing to 3.9 min.", "r²SCAN single point (8 atoms, 392 k-points, spin-polarised, light settings): 8 s on 16 vCPUs (AMD EPYC).", "r²SCAN relaxation (4 atoms, 675 k-points, 5 steps): 19 s on 4 vCPUs (Intel Xeon).", "r²SCAN relaxation (4 atoms, 3,584 k-points, 5 steps): 14 s on 16 vCPUs (AMD EPYC).", "r²SCAN single point with band energies (4 atoms, 675 k-points, bands at 317 k-points): 15 s on 4 vCPUs (Intel Xeon).", "Together these used 25 vCPU-minutes."]}}